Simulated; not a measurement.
{"step": "Ni(Cp)* → Ni(cyclo[CCHCHCHCH])* + H*", "covered_by": "Ni*, 18 in the cell, or 15.6 a nm²", "abbreviations": {"Cp": "cyclopentadienyl, C5H5"}, "face": "NiSi₂(111)", "about": "Part of a network of reactions for the thermal atomic layer deposition of NiSi2 on itself. The slab was cut from the crystal at rev-vdW-DF2's lattice (a = 5.437 Å), and is 10.9 Å thick, with its lowest 50% of atoms held and Si outermost. In rev-vdW-DF2 it had the lowest surface energy of 18 endings of 9 low-index faces that aren't polar, each in its smallest cell, at chemical potentials midway between those of the film's equilibria with its two neighbouring solids. In rev-vdW-DF2's tests of this slab with Cl, CO and an adatom, a finer k-mesh than the energies' moved an energy of adsorption by up to 0.02 eV (2.5%), a wider cell (where the site was the same) by 0.009 eV (1.1%), and more held layers by 0.01 eV (1.2%), where the percentages are of those energies' mean size.", "method": "Plane-wave PAW DFT in our DFT code. rev-vdW-DF2 made the structures and vibrations, from starts that learned potentials proposed, and r²SCAN+rVV10, optB88-vdW and RPBE are single points on those structures. optB88-vdW is close kin to rev-vdW-DF2, so their agreement shows little. RPBE has no dispersion, so it binds large fragments too weakly, to the slab and to each other. A star marks what is adsorbed. Energies are electronic, with no zero-point energy unless they say so. PET-MAD ran with D3 dispersion. The slab is Ni36Si72, with its lowest 54 atoms held, in a cell of 1.15 nm² by 30 Å, with a dipole correction. Its k-mesh is 2×2 shifted for structures and 3×3 shifted for energies, which are extrapolated from a Gaussian smearing of 0.2 eV. Each energy had a search for lower electronic states. rev-vdW-DF2's also tested for a magnet, and the other methods have spin only where it found one. But r²SCAN+rVV10, which favours magnets, was tried with spin on this layer in any case. In a bond or a structure the slab's atoms are marked (s) and the layer's (l), and z is from the slab's highest atom under the layer alone. Atoms count as bonded within 1.22 times the sum of their covalent radii plus 0.1 Å, and hollows of different stacking aren't told apart. Wavenumbers are with the slab held still, so by the reduced mass the stretch of a bond to one of its atoms is too low, by up to about half where that atom is much the lighter. The layer is held still too, so the stretch of a heavy atom's bond to one of its light atoms can be several times too low. The layer serves as the surface. Its atoms stay near their places in the lowest arrangement found in which all touch the slab, and none of the slab's moves by over about 1.8 Å. Each energy is taken against that layer alone. Whatever the equation names is added to the whole layer. Whether such a layer would form, or last at a process's temperature, isn't tested here. Each reactant and product is at its lowest found, in a cell of its own with the whole layer.", "the_layer_alone_in_rev-vdW-DF2": {"copies_by_their_bonds": {"Ni to 3 Ni and 4 Si": 9, "Ni to 1 Ni and 3 Si": 9}, "contacts_of_bonding_length_between_copies": {"Ni–Ni": 27}, "it_rebuilds_the_face": "It moves atoms of the slab by up to about 1.4 Å."}, "search": "The learned potential PET-MAD began 18 scans and 40 guesses with the bonds half made, and refined the lowest. DFT tried 2 of its lowest paths, and a lower one may exist. Moves between sites are taken to be faster than the step.", "known_errors": ["Against 15 barriers of small molecules on Ru, Rh, Ir and NiAl, derived from measurements (three are those of functionals that match molecular beams, one of them RPBE), the mean absolute error was 0.41 eV (46% of the mean size) in rev-vdW-DF2, 0.50 (55%) in r²SCAN+rVV10, 0.35 (39%) in optB88-vdW and 0.16 (18%) in RPBE. On average rev-vdW-DF2 put the 7 from the gas 0.56 eV (77%) too low, the 5 splittings on the surface 0.29 eV (31%) too low and the 3 recombinations 0.28 eV (22%) too high. In rev-vdW-DF2, 29 differences between them of over 0.2 eV (0.87 on average) were 58% off, and 86% had the right sign. So rev-vdW-DF2 missed our pass mark (0.2 eV and 25%, with differences under 50% off and 85% right in sign). RPBE met it. Trends between faces are barely tested. No measured case had a halogen, a precursor or a large ligand, or was on Mo or a silicide.", "In all 26 whole reactions that were checked against tabulated enthalpies (of metal halides, carbonyls and RuO₄), all four methods put the way from the gaseous precursor to the film too far uphill, by a mean 1.6 to 1.9 eV a molecule (47% to 57% of the mean size). Their spread doesn't show this error, and how it's shared among the steps is unknown.", "That check is of clean faces. Among spectators only two values were checked, water's binding among O on Ru and CO's barrier to burning among O on Rh (with 0.44 of a layer, against the measured 0.5), and the mean absolute error was 0.18 eV (20% of the mean size) in rev-vdW-DF2, 0.33 (37%) in r²SCAN+rVV10, 0.18 (21%) in optB88-vdW and 0.27 (30%) in RPBE. These are too few for a pass.", "A lower arrangement may exist. A fragment that is no step's reactant has seldom had such a start.", "Of 161 random states and tops on covered faces, a search twice as long from another seed found one lower by over 0.1 eV for 29 (18%), by 1.12 eV at most, and only a higher one for 25. It found one for 1 of the 2 that had none.", "In 14 random cases with no spin in the narrower cells, VASP's r²SCAN+rVV10 gave the saddles' heights over their two ends within 0.008 eV of this program's on average (1.0% of their mean size), and 0.04 eV at worst."], "outcome": "The top is a saddle that was converged on DFT's forces, with a negative curvature along its mode. DFT relaxations from its two sides gave the structures before and after it. Those could stop at 0.05 eV/Å, so either may be a shelf and no true minimum.", "top_above_the_reactants_eV": {"covered": {"rev-vdW-DF2": 0.93, "r²SCAN+rVV10": 0.91, "optB88-vdW": 1.04, "RPBE": 1.33, "range": "0.42 eV, 40% of their mean size (0.13 eV without RPBE)"}, "clean": {"rev-vdW-DF2": 1.84, "r²SCAN+rVV10": 1.97, "optB88-vdW": 1.83, "RPBE": 1.77}}, "top_above_the_products_eV": {"covered": {"rev-vdW-DF2": 0.14, "r²SCAN+rVV10": 0.16, "optB88-vdW": 0.17, "RPBE": 0.21, "range": "0.07 eV, 41% of their mean size (0.03 eV without RPBE)"}, "clean": {"rev-vdW-DF2": 1.72, "r²SCAN+rVV10": 2.0, "optB88-vdW": 1.76, "RPBE": 1.67}}, "reaction_energy_eV": {"covered": {"rev-vdW-DF2": 0.79, "r²SCAN+rVV10": 0.75, "optB88-vdW": 0.87, "RPBE": 1.12, "range": "0.37 eV, 42% of their mean size (0.12 eV without RPBE)", "signs": "agree"}, "clean": {"rev-vdW-DF2": 0.12, "r²SCAN+rVV10": -0.03, "optB88-vdW": 0.07, "RPBE": 0.1}}, "rise_of_the_top_from_the_clean_face_eV": {"rev-vdW-DF2": -0.86, "r²SCAN+rVV10": -1.06, "optB88-vdW": -0.71, "RPBE": -0.34, "range": "0.72 eV, 97% of their mean size (0.35 eV without RPBE)", "signs": "agree"}, "rates": {"about": "By transition-state theory, at kT/h over the highest in free energy of the top and the two sides, with no tunnelling, diffusion or count of equivalent paths. Where two fragments meet, a constant is per site, and is to be multiplied by both coverages. The adsorbate's atoms vibrate harmonically on a rigid slab, with imaginary modes and those under 50 cm⁻¹ raised to that, which understates the entropy of what is loosely bound. They leave out the layer's own vibrations and the entropy of its arrangements.", "°C": [200, 300, 400], "forward": {"rev-vdW-DF2_zero_point_change_to_the_top_eV": -0.2, "rev-vdW-DF2_prefactor_over_the_top_at_300_°C_per_s": "1.5e+12", "log10_rate_constant_per_s": {"rev-vdW-DF2": [4.3, 5.8, 6.8], "r²SCAN+rVV10": [4.6, 5.9, 6.9], "optB88-vdW": [3.1, 4.7, 5.9], "RPBE": [0.0, 2.2, 3.7], "range": [4.6, 3.7, 3.2], "range_without_RPBE": [1.5, 1.2, 1.0]}}, "backward": {"rev-vdW-DF2_zero_point_change_to_the_top_eV": -0.03, "rev-vdW-DF2_prefactor_over_the_top_at_300_°C_per_s": "1.2e+13", "log10_rate_constant_per_s": {"rev-vdW-DF2": [11.9, 12.2, 12.4], "r²SCAN+rVV10": [11.7, 12.0, 12.2], "optB88-vdW": [11.6, 11.9, 12.1], "RPBE": [11.1, 11.5, 11.8], "range": [0.8, 0.7, 0.6], "range_without_RPBE": [0.3, 0.3, 0.3]}}}, "in_rev-vdW-DF2": {"apart": {"Ni(Cp)*": "Ni to 4 Ni and 1 Si", "Ni(cyclo[CCHCHCHCH])*": "Ni to 4 Ni and 2 Si; C to 1 Ni (×3)", "H*": "H to 1 Ni and 1 Si"}, "along_the_path": {"before": {"eV_against_the_top_on_the_structures_mesh": -0.79, "parting_C10–H11_Å": 1.13, "bonded": "Ni to 4 Ni and 2 Si; C to 1 Ni (×3)"}, "top": {"eV_against_the_top_on_the_structures_mesh": 0.0, "parting_C10–H11_Å": 2.0, "bonded": "Ni to 4 Ni and 2 Si; C to 1 Ni (×3); H to 1 Ni"}, "after": {"eV_against_the_top_on_the_structures_mesh": -0.09, "parting_C10–H11_Å": 2.44, "bonded": "Ni to 4 Ni and 2 Si; C to 1 Ni (×3); H to 1 Ni and 1 Si"}}, "at_the_top": {"bonds_to_the_slab_Å": {"Ni1–Ni(l)": [2.38, 2.38, 2.54, 2.54], "Ni1–Si(s)": [2.52, 2.52], "C2–Ni(l)": [2.09], "C8–Ni(l)": [2.08], "C10–Ni(l)": [1.92], "H11–Ni(l)": [1.47]}, "own_bonds_Å": {"Ni1–C4": 2.09, "C2–C4": 1.46, "Ni1–C6": 2.08, "C4–C6": 1.42, "C6–C8": 1.46, "C2–C10": 1.45, "C8–C10": 1.46}, "bader_charge_e": -0.45, "bader_charges_e": {"Ni1": 0.14, "C2": -0.14, "C4": -0.12, "C6": -0.12, "C8": -0.14, "C10": -0.22}, "work_function_eV": {"the_layer_alone": 4.96, "with_it": 4.5}, "wavenumbers_cm-1": "373i 93 144 151 182 190 216 248 297 319 355 580 592 651 704 759 780 821 839 964 966 1023 1041 1116 1235 1261 1315 1365 1902 3053 3061 3098 3112", "structure_Å": "Ni1 0.00 0.00 1.72; C2 2.64 0.17 2.41; H3 3.55 -0.42 2.55; C4 1.45 0.01 3.22; H5 1.27 -0.83 3.89; C6 0.73 1.24 3.22; H7 -0.08 1.51 3.89; C8 1.47 2.19 2.40; H9 1.42 3.27 2.55; C10 2.68 1.54 1.92; H11 4.14 2.90 2.04; Si(s) 0.21 -2.07 0.30; Si(s) -1.69 1.22 0.31; Ni(l) 0.14 0.08 -0.66; Ni(l) 0.33 2.28 0.66; Ni(l) -1.78 -1.03 0.52; Ni(l) 2.14 -0.86 0.66; Ni(l) 3.96 2.29 0.71"}}, "notes": ["Ni(Cp)* is bound differently on the clean face (Ni to 3 Ni and 4 Si; C to 1 Si), so the two faces' values are of unlike states.", "Ni(cyclo[CCHCHCHCH])* is bound differently on the clean face (Ni to 1 Ni and 2 Si; C to 1 Si), so the two faces' values are of unlike states."], "doubts": ["Some of these results are doubtful; see the notes after them."], "notes_on_the_results": {"doubts": ["In rev-vdW-DF2 2 of 5 starts of Ni(cyclo[CCHCHCHCH])* on the clean face didn't stay as they were. The lowest of those became Ni* + cyclo[CCHCHCHCH]*, 0.54 eV above the given state, which may be short-lived."]}, "run_times": ["a search for a fragment's layers with the learned potential PET-MAD (135 atoms): 3,081 s on 16 vCPUs (AMD EPYC).", "anneals by molecular dynamics, and relaxations with a learned potential, and not DFT (126 atoms): 50 s on one shared H100.", "relaxations with a learned potential, and not DFT (126 atoms): 1 s on one shared H100.", "rev-vdW-DF2 relaxation of a slab in our DFT code, 3 runs (126 atoms): 173 to 209 s each on 16 vCPUs (AMD EPYC, Intel Xeon).", "rev-vdW-DF2 single point on a slab in our DFT code, with a search for lower electronic states, 4 runs (126 to 137 atoms): 41 to 895 s each on 16 vCPUs (AMD EPYC, Intel Xeon).", "a search for a fragment's poses with the learned potential PET-MAD (137 atoms): 1,061 s on 16 vCPUs (Intel Xeon).", "a search for a step's saddles with the learned potential PET-MAD (137 atoms): 2,231 s on 16 vCPUs (AMD EPYC).", "rev-vdW-DF2 search for a saddle and its ends in our DFT code, with the learned potential PET-MAD choosing the steps (137 atoms): 1,269 s on 16 vCPUs (AMD EPYC).", "r²SCAN+rVV10 single point on a slab in our DFT code, with a search for lower electronic states, 2 runs (126 to 137 atoms): 198 to 452 s each on 16 vCPUs (AMD EPYC, Intel Xeon).", "optB88-vdW single point on a slab in our DFT code, with a search for lower electronic states, 2 runs (126 to 137 atoms): 110 to 144 s each on 16 vCPUs (Intel Xeon).", "RPBE single point on a slab in our DFT code, with a search for lower electronic states, 2 runs (126 to 137 atoms): 60 s each on 16 vCPUs (AMD EPYC).", "r²SCAN+rVV10 single point on a slab in our DFT code, with a search for lower electronic states, 2 runs (126 to 137 atoms): 729 to 1,215 s each on 32 vCPUs (Intel Xeon).", "rev-vdW-DF2 force constants of an adsorbate by finite differences in our DFT code, 2 runs (137 atoms): 1,296 to 2,264 s each on 16 vCPUs (Intel Xeon)."]}